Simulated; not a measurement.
{"formula": "GeBr2", "space_group": "P2_1/c", "property": "electric field gradients and quadrupole couplings", "method": {"name": "r²SCAN+rVV10", "program": "dft", "known_error": "In our tests on 74 crystals, 83 quadrupole couplings of various elements lay typically 10% from the measured ones, and within 25% four times in five, though small ones can be far off."}, "notes": ["The gradients are for atoms at rest. Vzz is the tensor's principal value of largest size. A coupling is the size of eQVzz/h, for the isotope's tabulated quadrupole moment Q (Stone, IAEA, INDC(NDS)-0833, 2021). A site's number counts its element's sites in the structure's order.", "The remaining notes are on the crystal's structure and ground state.", "The gap of a halide in r²SCAN+rVV10 is typically 25 to 35% too narrow, by our tests."], "structure": {"cell": {"a": 11.691, "b": 9.024, "c": 6.934, "beta": 102.36}, "sites": [["Ge", "4e", 0.0103, 0.1286, 0.2738], ["Ge", "4e", 0.4519, 0.155, 0.7144], ["Br", "4e", 0.1141, 0.6674, 0.603], ["Br", "4e", 0.1398, 0.0605, 0.678], ["Br", "4e", 0.3375, 0.1204, 0.2629], ["Br", "4e", 0.4019, 0.7017, 0.4411]], "relaxed_in": "r²SCAN+rVV10", "starting_structure": "a measured one from the Crystallography Open Database"}, "values": {"sites": {"Ge1": {"Vzz_1e21_V_per_m2": -6.7, "asymmetry": 0.38, "isotope": "73Ge", "quadrupole_coupling_size_MHz": 31.7, "highest_NQR_line_MHz": 5.23}, "Ge2": {"Vzz_1e21_V_per_m2": -8.14, "asymmetry": 0.56, "isotope": "73Ge", "quadrupole_coupling_size_MHz": 38.6, "highest_NQR_line_MHz": 6.26}, "Br1": {"Vzz_1e21_V_per_m2": -20.9, "asymmetry": 0.69, "Vzz_axis": "at 88° to its shortest bond (to Ge)", "isotope": "79Br", "quadrupole_coupling_size_MHz": 156, "highest_NQR_line_MHz": 84.0}, "Br2": {"Vzz_1e21_V_per_m2": 23.8, "asymmetry": 0.64, "Vzz_axis": "towards a neighbouring Ge", "isotope": "79Br", "quadrupole_coupling_size_MHz": 178, "highest_NQR_line_MHz": 94.9}, "Br3": {"Vzz_1e21_V_per_m2": 26.6, "asymmetry": 0.32, "Vzz_axis": "towards a neighbouring Ge", "isotope": "79Br", "quadrupole_coupling_size_MHz": 199, "highest_NQR_line_MHz": 101}, "Br4": {"Vzz_1e21_V_per_m2": -26.8, "asymmetry": 0.44, "Vzz_axis": "at 90° to its shortest bond (to Ge)", "isotope": "79Br", "quadrupole_coupling_size_MHz": 200, "highest_NQR_line_MHz": 103}}}, "ground_state": {"method": "r²SCAN+rVV10", "program": "dft", "energy_above_hull_meV_per_atom": 0, "magnetic_order": "none"}, "notes_on_the_results": {"notes": ["By Löwdin's projections, Br2's p orbital along the axis of Vzz holds 1.59 electrons, and the two across it 1.84 each on average; Br3's p orbital along the axis of Vzz holds 1.58 electrons, and the two across it 1.86 each on average; Br4's p orbital along the axis of Vzz holds 1.92 electrons, and the two across it 1.64 each on average. These counts move charge from anions to cations, so they compare only between sites with like neighbours, and to about 0.03 electron. In our tests such counts followed large changes of a gradient, but not always those of about 10%."]}, "run_times": {"this_property": ["r²SCAN+rVV10 single point with electric field gradients (24 atoms, 60 k-points): 20 s on 16 vCPUs (AMD EPYC).", "r²SCAN+rVV10 single point (24 atoms, 60 k-points): 26 s on 16 vCPUs (AMD EPYC).", "Together these used 12 vCPU-minutes."]}}